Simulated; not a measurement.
{"formula": "InCrSbO6", "space_group": "P4_2nm", "property": "Bader charges", "method": {"name": "r²SCAN+U (U = 1 eV on Cr), with Bader's analysis of the density", "program": "our DFT code", "known_error": "In our tests on over 100 crystals, our DFT code's and VASP's mean charges of an element differed by 0.01 e in the median, and by about 0.3 e at most, in perchlorates, where our DFT code's match a calculation with all the electrons."}, "notes": ["Sites are numbered by element in the order of the structure's list, and are given only where an element's atoms differ by 0.05 e or more.", "A Bader charge is not an oxidation state: in a salt it's usually smaller, and in an alloy it also counts how the atoms share the space.", "Our own script averages the atoms' charges, and gives any maximum of the density on a bond between two like atoms of a non-metal or metalloid to those atoms.", "The values leave out spin–orbit coupling.", "The remaining notes are on the crystal's structure and ground state.", "r²SCAN+U can choose the wrong magnetic order, or give one to a crystal that really has none."], "values": {"mean_charges_e": {"In": 2.04, "Cr": 2.13, "Sb": 3.08, "O": -1.21}, "charges_of_unlike_sites_e": {"O1": -1.22, "O2": -1.23, "O3": -1.18}, "mean_basin_volumes_Å3": {"In": 11.1, "Cr": 7.0, "Sb": 9.1, "O": 12.4}}, "structure": {"cell": {"a": 4.653, "c": 9.362}, "sites": [["In", "2a", 0, 0, 0], ["Cr", "2a", 0, 0, 0.3316], ["Sb", "2a", 0, 0, 0.6652], ["O", "4c", 0.1813, 0.1813, 0.4949], ["O", "4c", 0.2006, 0.2006, 0.179], ["O", "4c", 0.2103, 0.2103, 0.8221]], "relaxed_in": "r²SCAN+U (U = 1 eV on Cr)", "starting_structure": "a calculated one from the Alexandria database"}, "ground_state": {"method": "r²SCAN+U", "program": "our DFT code", "energy_above_hull_meV_per_atom": 69, "magnetic_order": "ferromagnetic"}, "notes_on_the_results": {"notes": ["The remaining notes are on the crystal's structure and ground state.", "In our tests on oxides of tetravalent or pentavalent Cr, so narrow a gap in r²SCAN with a U was typically a quarter of HSE06's. So it may be several times too narrow, though the only one that we could set against measurement was too wide."]}, "run_times": {"this_property": ["Our DFT code, r²SCAN+U single point with Bader charges (18 atoms, 200 k-points, spin-polarised): 1.8 min on 4 vCPUs (AMD EPYC)."]}}